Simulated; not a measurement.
{"formula": "V2Pd9Al", "space_group": "P4/mmm", "property": "electric field gradients and quadrupole couplings", "method": {"name": "r²SCAN", "program": "our DFT code", "known_error": "In our tests on 74 crystals, none a known magnet or with a U, 83 quadrupole couplings lay typically 10% from the measured ones, but small ones can be far off, and in four salts with nearly degenerate d orbitals Fe's Mössbauer splittings were mostly 1.6 to 3 times too large."}, "notes": ["The gradients are for atoms at rest. Vzz is the tensor's principal value of largest size. A coupling is the size of eQVzz/h, for the isotope's tabulated quadrupole moment Q (Stone, IAEA, INDC(NDS)-0833, 2021). A site's number counts its element's sites in the structure's order.", "The gradients are those of the magnetic state, whose order, uneven filling of the orbitals or slight distortion can give a site a gradient or an asymmetry that the structure's symmetry forbids. Where it makes a site's atoms differ, the largest is given. An NQR line leaves out the hyperfine field of that order, which would split it.", "The remaining notes are on the crystal's structure and ground state.", "r²SCAN can give a metal moments that are too large, or that the real one lacks, and can choose the wrong order."], "caution": "Some of these results are doubtful; see the notes after them.", "structure": {"cell": {"a": 3.859, "c": 11.695}, "sites": [["V", "2g", 0, 0, 0.3292], ["Pd", "1c", 0.5, 0.5, 0], ["Pd", "2e", 0, 0.5, 0.5], ["Pd", "2h", 0.5, 0.5, 0.3337], ["Pd", "4i", 0, 0.5, 0.1678], ["Al", "1a", 0, 0, 0]], "relaxed_in": "r²SCAN", "starting_structure": "a calculated one from the Alexandria database"}, "values": {"sites": {"V": {"Vzz_1e21_V_per_m2": -1.92, "asymmetry": 0.0, "isotope": "51V", "quadrupole_coupling_size_MHz": 2.41, "highest_NQR_line_MHz": 0.517}, "Pd1": {"Vzz_1e21_V_per_m2": -6.71, "asymmetry": 0.0, "isotope": "105Pd", "quadrupole_coupling_size_MHz": 107, "highest_NQR_line_MHz": 32.1}, "Pd2": {"Vzz_1e21_V_per_m2": -5.15, "asymmetry": 0.09, "isotope": "105Pd", "quadrupole_coupling_size_MHz": 82.1, "highest_NQR_line_MHz": 24.6}, "Pd3": {"Vzz_1e21_V_per_m2": -7.8, "asymmetry": 0.0, "isotope": "105Pd", "quadrupole_coupling_size_MHz": 124, "highest_NQR_line_MHz": 37.3}, "Pd4": {"Vzz_1e21_V_per_m2": -6.85, "asymmetry": 0.04, "isotope": "105Pd", "quadrupole_coupling_size_MHz": 109, "highest_NQR_line_MHz": 32.8}, "Al": {"Vzz_1e21_V_per_m2": 0.1, "asymmetry": 0.0, "Vzz_axis": "along c", "isotope": "27Al", "quadrupole_coupling_size_MHz": 0.343, "highest_NQR_line_MHz": 0.103}}}, "ground_state": {"method": "r²SCAN", "program": "our DFT code", "energy_above_hull_meV_per_atom": 4, "magnetic_order": "antiferromagnetic"}, "notes_on_the_results": {"notes": ["By Löwdin's projections, Al's p orbital along the axis of Vzz holds 0.71 electrons, and the two across it 0.68 each on average. These counts move charge from anions to cations, so they compare only between sites with like neighbours, and to about 0.03 electron. In our tests an imbalance of under 0.2 electron followed the gradient poorly.", "The gradient at Pd1, Pd2, Pd3 and Pd4 is what is left of large parts that cancel. In our repeats of gradients over 0.3 × 10²¹ V/m² that passed our other checks, our DFT code's and VASP's sizes differed by over a quarter at 3 of 36 sites of Pd and 12 of 55 of Pt.", "At V, Pd1, Pd2, Pd3 and Pd4, a coarser mesh of k-points may change the gradient by up to a quarter, or by 0.04 × 10²¹ V/m² where it is small."]}, "run_times": {"this_property": ["Our DFT code, r²SCAN single point with electric field gradients, 2 runs (24 atoms, spin-polarised): 44 s (294 k-points) and 97 s (576 k-points) on 16 vCPUs (AMD EPYC).", "Our DFT code, r²SCAN single point (24 atoms, 294 k-points, spin-polarised): 62 s on 16 vCPUs (AMD EPYC).", "Together these used 54 vCPU-minutes."]}}